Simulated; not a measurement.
{"formula": "CsPuHBr6", "space_group": "P1", "property": "magnetic ordering temperature, exchange couplings and magnons", "method": {"name": "r²SCAN+U (U = 1 eV on Pu) fit to collinear orders' energies, with a classical Monte Carlo", "program": "The DFT code and UppASD 6.0.2", "known_error": "Our tests had too few crystals with such spins to give its error."}, "notes": ["These values belong to the calculated collinear order, which may well not be the real one, and another order would have others.", "The couplings are from the energies of collinear orders, with the relaxed crystal held. 16 runs were made, in cells of up to 36 atoms. The k-meshes have 8 to 18 points.", "The Curie–Weiss temperature is much rougher than an ordering temperature, and can have the wrong sign where couplings compete.", "With the same couplings, quantum spins S would have mean-field and Curie–Weiss temperatures (S + 1)/S times as large as these classical ones.", "With a U the couplings and magnons may still be too strong. Classical spins order too low, which can hide that in the temperature.", "The remaining notes are on the crystal's structure and ground state.", "r²SCAN+U can choose the wrong magnetic order, or give one to a crystal that really has none."], "caution": "The crystal's structure or ground state is in some doubt; see the notes after the results.", "values": {"neel_temperature_K": null}, "structure": {"cell": {"a": 6.598, "b": 7.592, "c": 7.862, "alpha": 74.06, "beta": 89.95, "gamma": 68.15}, "sites": [["Cs", "1a", 0, 0, 0], ["Pu", "1a", 0.2245, 0.2638, 0.4136], ["H", "1a", 0.671, 0.5123, 0.4831], ["Br", "1a", 0.018, 0.0073, 0.506], ["Br", "1a", 0.4102, 0.5478, 0.3248], ["Br", "1a", 0.4462, 0.1098, 0.7473], ["Br", "1a", 0.5096, 0.0267, 0.2468], ["Br", "1a", 0.8617, 0.5034, 0.5979], ["Br", "1a", 0.9584, 0.4833, 0.1007]], "relaxed_in": "r²SCAN+U (U = 1 eV on Pu)", "starting_structure": "a calculated one from the Alexandria database"}, "ground_state": {"method": "r²SCAN+U", "program": "dft", "energy_above_hull_meV_per_atom": 45, "magnetic_order": "antiferromagnetic", "kind_of_order_is_decided_in_this_method": false}, "notes_on_the_results": {"notes": ["Because of the f moments of Pu, none of the figures below is given as a value.", "They are fitted to E = −Σ J e·e over pairs of unit vectors, so a positive J favours parallel spins. There are 5 couplings, out to 9.3 Å, which take in those of longer bonds. Of the couplings, 1 is too small to tell from none, and taken as none. The fit misses the energies by 0.01 meV per spin, where those energies span 0.69 meV per spin. The spins are Pu 4.0 μB, by the orders' net moments. Spin–orbit coupling is left out, and the functional describes the f moments of Pu badly, so what follows may be far from the truth.", "The chief couplings in meV, each with the first atom's number of such neighbours and how their spins lie: Pu–Pu +0.06 (2 at 6.60 Å, parallel), −0.15 (2 at 7.59 Å, opposed), +0.13 (2 at 7.86 Å, parallel), −0.02 (2 at 7.99 Å, opposed).", "All of one atom's couplings add up to: Pu +0.74 meV. In such a sum each counts as positive where it favours this order. In the model, parallel spins lie 0.34 meV per spin above this order, with the structure held.", "In the model this order is stable against every small turn, so no spiral, canting or other order lies lower.", "In a classical Monte Carlo (UppASD) it orders at 2.0 K, against 2.9 K in mean field. The Curie–Weiss temperature is +0.20 K for these classical spins.", "Magnons, by UppASD's linear spin-wave theory without anisotropy: their band is 0.57 meV wide, and long waves travel at 0.21 km/s in the fastest direction and 0.11 in the slowest.", "The remaining notes are on the crystal's structure and ground state.", "The ground state's moments on plutonium are the spins alone, without the orbital moments that spin–orbit coupling brings. The real moments on plutonium, and their order, may be quite different, or they may vanish.", "The magnetic order is undecided, since the lowest states are too close to rank with confidence."]}, "run_times": {"this_property": ["r²SCAN+U single point, 16 runs (spin-polarised): from 21 s (18 atoms, 18 k-points) to 4.3 min (36 atoms, 8 k-points) on 16 vCPUs, summing to 27 min.", "UppASD, classical Heisenberg Monte Carlo temperature scan with the model's ground state and spin waves (2 spins and 8 couplings per cell, supercells of some thousands of spins): 16 s on 16 vCPUs (Intel Xeon).", "Together these used 7.2 vCPU-hours."]}}